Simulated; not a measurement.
{"formula": "SrB6", "space_group": "Pm-3m", "property": "relaxed structure and ground state", "method": {"name": "vdW-DF3-opt2", "program": "VASP 6.6.1", "in_general": "The crystal is relaxed with density functional theory in VASP, a plane-wave PAW code, using vdW-DF3-opt2, a nonlocal van der Waals functional, with spin. DFT starts from a learned potential's guess (PET-MAD or PET-OMat) where that lies near the starting structure, and from the starting structure too where the guess goes far. A few collinear magnetic orders are tried wherever a moment survives, and the relaxation keeps the starting symmetry unless such an order lowers it. All this is at 0 K, for perfectly ordered crystals, without zero-point energy, spin–orbit coupling or a Hubbard U. VASP gives the energies, forces and stresses, and our own optimiser moves the atoms and the cell, with the stress corrected for the finite cutoff."}, "structure": {"cell": {"a": 4.176}, "sites": [["Sr", "1a", 0, 0, 0], ["B", "6f", 0.2023, 0.5, 0.5]], "relaxed_in": "vdW-DF3-opt2", "starting_structure": "a measured one from the Crystallography Open Database", "before_relaxation": {"space_group": "Pm-3m", "cell": {"a": 4.19}, "sites": [["Sr", "1a", 0, 0, 0], ["B", "6f", 0.207, 0.5, 0.5]]}}, "values": {"volume_Å3_per_atom": 10.4, "density_g_per_cm3": 3.48, "formation_energy_eV_per_atom": -0.47, "band_gap_eV": 0.0, "magnetic_order": "none"}, "measured": ["Measured at an unlisted temperature: a = 4.190 Å (Wyckoff, The Structure of Crystals, supplement to the second edition, 1935; COD 5910016). Cells that old were often given in kX units, and so may be 0.2% too short. The relaxed volume is 1.0% smaller. In the measured cell, the relaxed fractional coordinates put every atom within 0.02 Å of its measured place."], "notes_on_the_results": {"notes": ["Relaxed SrB₆: space group Pm-3m, 7 atoms in the primitive cell, 10.40 Å³ per atom, 3.48 g/cm³", "Neighbours: Sr has 24 B at 3.07 Å. B has 5 B (1 at 1.69 and 4 at 1.76 Å) and 4 Sr at 3.07 Å.", "Formation energy: −0.470 eV per atom, from fcc Sr (space group Fm-3m) and α-rhombohedral B (space group R-3m).", "Magnetism: no moments survive from a start with parallel spins.", "Band gap (vdW-DF3-opt2): none, as the valence and conduction bands overlap, by at least 0.06 eV. The density of states at the Fermi level, averaged over about 0.1 eV, is 0.03 per eV per atom."]}, "run_times": {"this_calculation": ["The learned potential PET-MAD, first guess at the structure, which DFT may not use (7 atoms): 11 s on 4 vCPUs (Intel Xeon).", "VASP, vdW-DF3-opt2 single point, 2 runs (7 atoms): 18 s (54 k-points, spin-polarised, light settings) and 20 s (256 k-points) on 16 vCPUs (AMD EPYC).", "The learned potential PET-OMat, finite-difference Hessian to precondition DFT's relaxation, 2 runs (7 atoms): 9 to 10 s each on 4 vCPUs (Intel Xeon).", "VASP, vdW-DF3-opt2 relaxation, 2 runs (7 atoms, 3 steps): 32 s (128 k-points) and 39 s (256 k-points) on 16 vCPUs.", "VASP, vdW-DF3-opt2 single point with band energies (7 atoms, 256 k-points, bands at 320 k-points): 88 s on 16 vCPUs (Intel Xeon).", "Together these used 55 vCPU-minutes."]}}